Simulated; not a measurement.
{"formula": "Sc2NbNi9", "space_group": "P4/mmm", "property": "plasma frequency and Fermi velocity", "method": {"name": "r²SCAN", "program": "The DFT code and BoltzTraP2 26.3.1", "known_error": "In our tests on 28 metals, its plasma frequencies missed the measured ones by 13% in the median and were mostly too high, most of all in the magnets Fe and FeSn, at 1.7 and 2.6 times the measured."}, "notes": ["BoltzTraP2 interpolated the bands from 860 irreducible k-points. The sums over the Fermi surface are at 300 K, without spin–orbit coupling. The plasma frequency is Drude's, unscreened. All electrons are taken to have one mean free path λ, which isn't calculated. Correlations that make electrons heavier are left out.", "These are the figures of the magnetic order that is given, and can change much with that order."], "caution": "The crystal's structure or ground state is in some doubt; see the notes after the results.", "structure": {"cell": {"a": 3.653, "c": 11.003}, "sites": [["Sc", "2g", 0, 0, 0.3352], ["Nb", "1a", 0, 0, 0], ["Ni", "1c", 0.5, 0.5, 0], ["Ni", "2e", 0, 0.5, 0.5], ["Ni", "2h", 0.5, 0.5, 0.3296], ["Ni", "4i", 0, 0.5, 0.1606]], "relaxed_in": "r²SCAN", "starting_structure": "a calculated one from the Alexandria database"}, "values": {"plasma_frequency_eV": 2.87, "rms_fermi_velocity_1e5_m_per_s": 3.27, "resistivity_times_mean_free_path_1e-16_ohm_m2": 25.2, "lowest_plasma_frequency_eV": 2.76, "highest_plasma_frequency_eV": 2.93, "resistivity_times_mean_free_path_along_best_axis_1e-16_ohm_m2": 24.5, "resistivity_times_mean_free_path_along_worst_axis_1e-16_ohm_m2": 26.9, "spin_polarisation_of_current_percent": 3}, "ground_state": {"method": "r²SCAN", "program": "dft", "energy_above_hull_meV_per_atom": 5, "magnetic_order": "ferromagnetic", "kind_of_order_is_decided_in_this_method": false}, "notes_on_the_results": {"notes": ["The plasma frequency is 2.93 eV in the ab plane and 2.76 along c, with a root mean square of 2.87.", "The resistivity times λ is 24.5 × 10⁻¹⁶ Ω m² in the ab plane and 26.9 along c, with a harmonic mean of 25.2.", "The mean plasma frequency is 2.06 eV for the majority spin and 2.00 eV for the minority spin, which add in squares. In these sums the two spins have 0.08 and 0.28 states per eV and atom, with root-mean-square velocities of 4.99 and 2.58 × 10⁵ m/s. With one relaxation time, the current's spin polarisation is 3%, in favour of the majority spin.", "The remaining notes are on the crystal's structure and ground state.", "The magnetic order is undecided, since no order with opposed spins was tried. DFT often gives a metal weak moments that the real one lacks, so this one's may not be real."]}, "run_times": {"this_property": ["r²SCAN single point with band energies, 9 runs (12 atoms, 588 k-points, spin-polarised): from 22 s (bands at 60 k-points) to 52 s (bands at 320 k-points) on 16 vCPUs (AMD EPYC), summing to 4.8 min.", "BoltzTraP2, band interpolation and Boltzmann transport, 4 runs (12 atoms, 17 bands): from 8 s (60 irreducible k-points) to 18 s (860 irreducible k-points) on 4 vCPUs (AMD EPYC), summing to 45 s.", "Together these used 80 vCPU-minutes."]}}